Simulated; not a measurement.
{"formula": "Ca2MnRhO6", "space_group": "C2/m", "property": "magnetic ground state among collinear orders", "method": {"name": "r²SCAN+U (U = 1.7 eV on Mn)", "program": "dft", "known_error": "On oxides and halides with a U in our tests, it told rightly whether a magnet has a net moment or is an antiferromagnet in 158 of 184, missed measured ordered moments by 0.3 μB on average, and gave an order to 10 of 11 that really have none. Its competing phases and elements may have used any of our builds. Put on one zero, their energies agreed within 0.13 meV per atom in nine of ten, but about one magnetic run in fifty ended in another state."}, "notes": ["The moments are spins alone, and a site's is that within a sphere whose radius is about 0.4 of its atom's shortest bond. That holds only a third to three quarters of a 4d or 5d ion's spin.", "A label such as O1 counts that element's sites, in the structure's order."], "caution": "Some of these results are doubtful; see the notes after them.", "values": {"magnetic_order": "ferromagnetic", "kind_of_order_is_decided_in_this_method": true, "net_moment_μB_per_formula_unit": 4.0, "magnetisation_T": 0.43, "site_moments_μB": {"Mn": 2.6, "Rh": 0.47, "O1": 0.06, "O2": 0.08}, "spin_polarisation_at_fermi_level_percent": -100, "whole_band_gap_of_the_insulating_spin_eV": 0.56, "list_of_orders": [{"order": "parallel spins", "energy_meV_per_magnetic_atom": 0}, {"order": "Mn opposed to Rh (spins opposed in all of the Mn–Rh pairs at 3.77 Å and all at 3.80 Å)", "energy_meV_per_magnetic_atom": 13.3}, {"order": "spins opposed in all of the Mn–Rh pairs at 3.77 Å and none at 3.80 Å", "energy_meV_per_magnetic_atom": 24}, {"order": "spins opposed in none of the Mn–Rh pairs at 3.77 Å and half at 3.80 Å", "energy_meV_per_magnetic_atom": 27}]}, "structure": {"cell": {"a": 9.292, "b": 5.331, "c": 5.415, "beta": 125.81}, "sites": [["Ca", "4i", 0.2504, 0, 0.7383], ["Mn", "2a", 0, 0, 0], ["Rh", "2d", 0, 0.5, 0.5], ["O", "4i", 0.2434, 0, 0.1512], ["O", "8j", 0.0519, 0.2451, 0.296]], "relaxed_in": "r²SCAN+U (U = 1.7 eV on Mn)", "starting_structure": "a calculated one from the Alexandria database"}, "ground_state": {"method": "r²SCAN+U", "program": "dft", "energy_above_hull_meV_per_atom": 61}, "notes_on_the_results": {"notes": ["By their coarse meshes of k-points, the list's energies can be several meV off.", "The polarisation is averaged over about 0.1 eV, and is negative since it favours the minority spin.", "Another structure of this formula, one from OQMD in space group P2_1/m, lies 25 meV per atom below the crystal.", "The pairs that O bridges at over 140° are Mn–O–Rh at 3.77 Å (150°) and 3.80 Å (157°).", "This is the lowest state found from 16 collinear starts. The list's distances and energies, per Mn or Rh atom, are from rougher runs with fewer k-points, on the structure relaxed from parallel spins. With the two compared states relaxed and with the full k-points, the best other state lies 4.6 meV per Mn or Rh atom higher. The list leaves out further states, from +28 up.", "The electrons with a U may settle in several states, and this is the lowest that a search found in this cell.", "It is a half-metal, with its gap in the majority spin.", "The crystal comes out as a metal with its U, which suits insulators: a U favours moments, and an order of charges or orbitals that would open a gap can be missed.", "The ground state leaves out spin–orbit coupling, which is strong on Rh, and can change or remove the moments, and with them the order and any gap."]}}